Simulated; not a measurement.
{"formula": "CaMnMo2O8", "space_group": "I-4m2", "property": "lattice thermal conductivity", "of": {"temperature_K": 300}, "method": {"name": "harmonic phonons by finite displacements in r²SCAN+U", "program": "Our DFT code for the forces and phonopy 4.13 for the interpolation, with our own scripts for the force constants and sums", "known_error": "In our tests of r²SCAN, 11 of 136 crystals with a measured structure had an imaginary mode, and in 7 crystals whose lowest mode was at 20i to 73i cm⁻¹, VASP's lay within 9 cm⁻¹ of it."}, "notes": ["The remaining notes are on the crystal's structure and ground state.", "In our tests on oxides of divalent Mn or Ni, the gap in r²SCAN with a U was mostly too narrow, by up to 1.8 eV.", "r²SCAN+U can choose the wrong magnetic order, or give one to a crystal that really has none."], "caution": "Some of these results are doubtful; see the notes after them.", "values": {"conductivity_W_per_m_K": null}, "structure": {"cell": {"a": 7.15, "c": 6.593}, "sites": [["Ca", "2a", 0, 0, 0], ["Mn", "2c", 0, 0.5, 0.25], ["Mo", "2b", 0, 0, 0.5], ["Mo", "2d", 0, 0.5, 0.75], ["O", "8i", 0.1978, 0, 0.6625], ["O", "8i", 0.3074, 0, 0.0839]], "relaxed_in": "r²SCAN+U (U = 1.7 eV on Mn and 2.7 eV on Mo)", "starting_structure": "a calculated one from the Alexandria database"}, "ground_state": {"method": "r²SCAN+U", "program": "our DFT code", "energy_above_hull_meV_per_atom": 82, "magnetic_order": "antiferromagnetic"}, "notes_on_the_results": {"notes": ["No conductivity was calculated, since the Boltzmann equation needs every phonon to be real.", "There are imaginary modes at 3 of the 4 wavevectors that were calculated. The lowest calculated mode is 72i cm⁻¹ at Γ. It has 79% of its kinetic energy on O and 11% on Mn. O moves furthest. So the crystal would distort at 0 K, unless zero-point motion prevents it. Heat can make such a structure stable, which harmonic phonons can't show."]}, "run_times": {"this_property": ["Our DFT code, r²SCAN+U single point (24 atoms, 32 k-points, spin-polarised): 67 s on 4 vCPUs (Intel Xeon).", "Our DFT code, r²SCAN+U single point, 54 runs (spin-polarised): from 12 s (24 atoms, 32 k-points) to 74 s (48 atoms, 16 k-points) on 16 vCPUs, summing to 26 min.", "Our DFT code, PBEsol+U single point, 2 runs (24 atoms, spin-polarised): 28 s (36 k-points) and 48 s (108 k-points) on 4 vCPUs (Intel Xeon).", "Our DFT code, PBEsol+U relaxation (24 atoms, 36 k-points, spin-polarised, 6 steps): 16 s on 16 vCPUs (AMD EPYC).", "Our DFT code, PBEsol+U single point with band energies (24 atoms, 108 k-points, bands at 35 k-points, spin-polarised): 15 s on 16 vCPUs (AMD EPYC).", "Our DFT code, PBEsol+U single point with band energies (24 atoms, 108 k-points, bands at 3 k-points, spin-polarised): 54 s on 4 vCPUs (Intel Xeon).", "Our DFT code, PBEsol+U DFPT permittivity and Born charges with their ground state (24 atoms, 36 k-points, further k-points of its own for the field's response, spin-polarised): 28 s on 16 vCPUs (AMD EPYC).", "phonopy, phonon spectrum and thermal properties from given force constants (12 atoms): 5 s on 4 vCPUs (AMD EPYC).", "phonopy, phonon density of states from given force constants (12 atoms): 3 s on 4 vCPUs (AMD EPYC).", "Together these used 7.3 vCPU-hours."]}}